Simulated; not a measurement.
{"formula": "BPO4", "space_group": "I-4", "property": "shifts of the vibrations at Γ with pressure", "method": {"name": "harmonic modes at Γ, from force constants by perturbation theory in r²SCAN, in cells with 2% less and more volume, with the shape and atoms relaxed", "program": "The DFT code, with our own scripts for the modes and their slopes", "known_error": "In our tests on 14 insulators without moments, half of 62 measured slopes, all under 10 cm⁻¹ per GPa, were met within 0.4, and nine in ten within 1.1."}, "notes": ["A Grüneisen parameter is −d ln ν/d ln V, and a slope is that times the frequency over the bulk modulus, both at zero pressure and 0 K.", "Polar modes are taken at their transverse frequencies.", "In our tests, two codes' Grüneisen parameters differed by up to 0.15 for lines above 170 cm⁻¹, and mostly by up to 0.4 for those from 90 to 150, and none under 90 was compared.", "The remaining notes are on the crystal's structure and ground state.", "The gap in r²SCAN is typically 20 to 30% too narrow, by our tests."], "values": {"highest_mode_slope_cm-1_per_GPa": -1.4, "highest_mode_gruneisen_parameter": -0.08, "least_gruneisen_parameter_of_modes_from_50_cm-1": -0.08, "modes": [{"frequency_cm-1": 239, "symmetry": "E", "allowed_in": "Raman and infrared", "gruneisen_parameter": 1.58, "slope_cm-1_per_GPa": 6.3, "kinetic_energy_and_motion": "O 98%"}, {"frequency_cm-1": 458, "symmetry": "A", "allowed_in": "Raman", "gruneisen_parameter": 0.37, "slope_cm-1_per_GPa": 2.9, "kinetic_energy_and_motion": "O 100%"}, {"frequency_cm-1": 483, "symmetry": "A", "allowed_in": "Raman", "gruneisen_parameter": 1.61, "slope_cm-1_per_GPa": 12.9, "kinetic_energy_and_motion": "O 100%"}, {"frequency_cm-1": 538, "symmetry": "B", "allowed_in": "Raman and infrared", "gruneisen_parameter": 0.25, "slope_cm-1_per_GPa": 2.2, "kinetic_energy_and_motion": "O 68%, P 28%"}, {"frequency_cm-1": 601, "symmetry": "B", "allowed_in": "Raman and infrared", "gruneisen_parameter": 0.62, "slope_cm-1_per_GPa": 6.3, "kinetic_energy_and_motion": "O 93%"}, {"frequency_cm-1": 617, "symmetry": "E", "allowed_in": "Raman and infrared", "gruneisen_parameter": 0.28, "slope_cm-1_per_GPa": 2.9, "kinetic_energy_and_motion": "O 56%, P 30%"}, {"frequency_cm-1": 913, "symmetry": "B", "allowed_in": "Raman and infrared", "gruneisen_parameter": 0.49, "slope_cm-1_per_GPa": 7.4, "kinetic_energy_and_motion": "B 80%; stretches B–O"}, {"frequency_cm-1": 926, "symmetry": "E", "allowed_in": "Raman and infrared", "gruneisen_parameter": 0.48, "slope_cm-1_per_GPa": 7.4, "kinetic_energy_and_motion": "B 75%, O 17%; stretches B–O"}, {"frequency_cm-1": 1052, "symmetry": "B", "allowed_in": "Raman and infrared", "gruneisen_parameter": 0.15, "slope_cm-1_per_GPa": 2.6, "kinetic_energy_and_motion": "O 68%, P 32%; stretches P–O"}, {"frequency_cm-1": 1074, "symmetry": "E", "allowed_in": "Raman and infrared", "gruneisen_parameter": 0.19, "slope_cm-1_per_GPa": 3.4, "kinetic_energy_and_motion": "O 68%, P 32%; stretches P–O"}, {"frequency_cm-1": 1128, "symmetry": "A", "allowed_in": "Raman", "gruneisen_parameter": -0.08, "slope_cm-1_per_GPa": -1.4, "kinetic_energy_and_motion": "O 100%; stretches P–O"}], "bulk_modulus_GPa": 60, "percent_change_of_axes_for_1_percent_of_volume": {"a": 0.46, "c": 0.07}}, "measured": ["Measured: bulk modulus 56 GPa (powder, high-pressure X-ray diffraction)."], "structure": {"cell": {"a": 4.351, "c": 6.66}, "sites": [["B", "2a", 0, 0, 0], ["P", "2c", 0, 0.5, 0.25], ["O", "8g", 0.1387, 0.2414, 0.1231]], "relaxed_in": "r²SCAN", "starting_structure": "a measured one from the Crystallography Open Database"}, "ground_state": {"method": "r²SCAN", "program": "dft", "energy_above_hull_meV_per_atom": 0, "magnetic_order": "none"}, "notes_on_the_results": {"notes": ["A separate calculation of its harmonic spectrum, by frozen waves, found no imaginary mode at its own wavevectors."]}, "run_times": {"this_property": ["r²SCAN relaxation in a fixed cell, 5 runs (6 atoms, 576 k-points): from 8 s (1 step) to 18 s (4 steps) on 4 vCPUs (AMD EPYC), summing to 66 s.", "r²SCAN DFPT Γ-point phonons with their ground state, 3 runs (6 atoms, 144 k-points): 14 to 15 s each on 4 vCPUs (AMD EPYC), summing to 43 s.", "Together these used 7.3 vCPU-minutes."]}}